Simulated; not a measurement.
{"formula": "K3PdH5", "space_group": "P4/mbm", "property": "orbital make-up of the electronic states", "method": {"name": "r²SCAN, with Löwdin's projections of the states", "program": "our DFT code", "known_error": "In our tests on 61 crystals, our DFT code and VASP agreed within 0.05 eV on a centre and 1 point on a share nine times in ten, but another choice of orbitals often changes a share by 10 to 60% of itself, and typically moves a centre by 0.1 eV, or by 0.3 for an early metal's d and 0.7 for a metal's p."}, "notes": ["Our DFT code projects the states on free atoms' orbitals, made orthogonal by Löwdin's method, and our own script averages over energy, so counts and shares are approximate.", "A shell's centre is the mean energy of the middle 80% of its filled states, over all its element's atoms, and its marks are the means around their 10% and 90% points. Its count includes its share of the bonds, so a formally empty shell has one too.", "Energies are from the valence-band top, and states are counted down to −12 eV, or −17 for K 3p. A shell may have gaps between its marks, so its centre is a mean and needn't be a level. Weight in a distant band can pull a mark far out, and the centre too.", "The shares of the highest filled and the lowest empty state are means over any states that are degenerate with them. Those within 0.3 eV can differ, since a flatter band nearby can outweigh that state.", "The remaining notes are on the crystal's structure and ground state.", "The gap in r²SCAN is typically 20 to 30% too narrow, by our tests."], "caution": "Some of these results are doubtful; see the notes after them.", "values": {"filled_shells": {"K 3p": {"electrons_per_atom": 6.0, "centre_eV": -13.0, "lower_mark_eV": -13.2, "upper_mark_eV": -12.8}, "Pd 4d": {"electrons_per_atom": 9.3, "centre_eV": -1.54, "lower_mark_eV": -4.4, "upper_mark_eV": -0.6}, "H 1s": {"electrons_per_atom": 1.4, "centre_eV": -1.73, "lower_mark_eV": -4.5, "upper_mark_eV": -0.3}}, "shares_within_0.3_eV_of_the_valence_band_top_percent": {"H 1s": 84, "Pd 4d": 4, "the rest": 13}, "shares_within_0.3_eV_of_the_conduction_band_bottom_percent": {"H 1s": 40, "Pd 4d": 18, "the rest": 43}, "shares_of_the_highest_filled_state_percent": {"H 1s": 95, "the rest": 5}, "shares_of_the_lowest_empty_state_percent": {"H 1s": 37, "Pd 4d": 19, "the rest": 44}}, "structure": {"cell": {"a": 7.347, "c": 5.788}, "sites": [["K", "2a", 0, 0, 0], ["K", "4h", 0.1833, 0.6833, 0.5], ["Pd", "2d", 0, 0.5, 0], ["H", "2b", 0, 0, 0.5], ["H", "8k", 0.3869, 0.8869, 0.1987]], "relaxed_in": "r²SCAN", "starting_structure": "a measured one, of the deuterated compound, from the Crystallography Open Database"}, "ground_state": {"method": "r²SCAN", "program": "our DFT code", "energy_above_hull_meV_per_atom": 0, "magnetic_order": "none"}, "notes_on_the_results": {"notes": ["The highest energy at which K 3p holds most of the states is −12.71 eV, and the next band begins 7.85 eV above that.", "The rest of the states lies in shells that aren't named, such as most elements' outer s, or in no orbital, as between the atoms. At the conduction-band bottom it is so large that the named shells are a poor description. Most metals' empty p shells aren't projected on, so their neighbours' counts and shares take in part of that weight."]}, "run_times": {"this_property": ["Our DFT code, r²SCAN single point with density of states (18 atoms, 80 k-points, 640-point k-mesh for the density of states): 13 s on 16 vCPUs (AMD EPYC)."]}}